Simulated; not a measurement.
{"material": "amorphous Si₈₁H₁₉ at 2.291 g/cm³", "nominal_atomic_percent": {"H": 19.0, "Si": 81.0}, "how_its_cells_were_made": "Learned potentials (NEPs) cooled 6 melts of about 116 atoms (starting temperature 1900 to 2000 K) at 4.1 to 280 K/ps, at the stated density. Of several coolings of each, the amorphous one of lowest energy was annealed by the learned potential PET-MAD. The amorphous ones were 5 from NEP89 and 1 from the NEP fitted to PBEsol. VASP, in r²SCAN+rVV10 without spin, then relaxed each glass's atoms at 0 K. Springs hindered gas molecules from forming while it was hot. The density is an input. So fast a quench leaves far more dangling bonds than a real film has, and the composition may really crystallise or unmix.", "cell": "Number 1 of 6. One cell's values scatter about the glass's.", "atoms_in_the_cell": {"H": 22, "Si": 94}, "structure": {"method": "A learned potential's quench, last relaxed in r²SCAN+rVV10 by our DFT code.", "cubic_cell_side_angstrom": 12.45, "positions_angstrom": {"H": [[7.14, 12.16, 6.46], [3.78, 5.95, 6.48], [10.52, 6.7, 4.03], [11.48, 10.39, 0.03], [4.0, 3.61, 6.12], [7.57, 6.1, 3.56], [0.32, 4.98, 5.37], [1.47, 5.79, 3.32], [8.91, 2.58, 6.33], [6.07, 9.42, 2.98], [2.87, 7.88, 8.36], [2.21, 4.61, 5.11], [11.96, 8.77, 3.67], [1.42, 7.08, 11.05], [1.49, 4.12, 9.33], [7.36, 10.15, 6.07], [2.18, 5.29, 11.74], [0.53, 6.46, 8.98], [3.06, 5.9, 8.88], [11.19, 3.64, 7.57], [11.12, 8.0, 10.97], [0.55, 6.44, 0.53]], "Si": [[9.99, 5.34, 4.36], [4.92, 10.18, 5.13], [12.21, 6.54, 7.7], [2.13, 2.66, 2.21], [11.99, 5.36, 0.75], [5.09, 10.21, 7.39], [8.01, 11.38, 9.33], [9.8, 6.33, 1.12], [9.01, 1.39, 2.99], [1.95, 1.4, 10.79], [7.74, 11.31, 0.46], [11.86, 2.02, 5.7], [3.58, 4.87, 11.99], [10.64, 0.53, 4.39], [10.81, 8.39, 7.79], [2.87, 10.51, 6.73], [1.69, 11.92, 3.35], [4.51, 5.17, 3.58], [11.2, 0.24, 11.24], [2.33, 0.11, 7.61], [1.2, 9.9, 9.78], [6.25, 7.63, 0.93], [7.78, 2.02, 11.31], [6.81, 5.99, 10.2], [5.12, 6.64, 11.61], [2.93, 8.44, 2.85], [12.45, 3.74, 2.41], [3.89, 4.07, 1.68], [4.95, 9.21, 2.0], [0.3, 9.03, 4.92], [6.25, 6.61, 3.05], [8.86, 5.48, 6.37], [11.35, 3.66, 11.65], [4.52, 11.46, 1.81], [11.61, 10.19, 6.54], [8.74, 7.69, 7.0], [7.35, 3.02, 3.24], [10.55, 4.96, 7.9], [9.86, 11.1, 5.44], [5.61, 7.98, 4.84], [7.95, 3.84, 0.29], [2.57, 6.45, 4.11], [1.62, 1.73, 6.03], [8.92, 9.84, 3.64], [11.86, 4.07, 4.63], [5.77, 11.87, 8.82], [1.59, 1.08, 0.56], [9.78, 8.6, 1.76], [8.99, 4.51, 2.4], [2.56, 11.79, 9.86], [9.08, 1.72, 7.56], [4.57, 10.9, 10.58], [6.63, 4.86, 6.59], [11.88, 11.82, 2.77], [4.46, 3.05, 8.75], [7.87, 11.78, 2.75], [11.63, 10.89, 9.91], [1.17, 7.21, 5.99], [2.35, 10.06, 4.45], [5.7, 12.0, 3.79], [2.0, 8.42, 11.32], [8.65, 5.74, 11.56], [5.06, 8.16, 8.39], [8.2, 9.24, 10.32], [4.57, 1.04, 7.52], [5.75, 3.54, 4.84], [2.65, 4.53, 8.5], [7.68, 8.89, 5.33], [2.53, 3.82, 6.33], [1.56, 9.23, 1.05], [10.51, 2.65, 1.37], [11.35, 1.58, 7.93], [9.9, 4.52, 10.07], [5.96, 3.06, 1.35], [5.09, 6.63, 6.64], [5.61, 1.67, 11.99], [12.24, 2.06, 10.15], [10.45, 8.93, 10.01], [1.81, 8.73, 7.74], [3.87, 2.74, 10.91], [7.28, 7.77, 8.85], [4.93, 1.34, 5.11], [8.48, 11.99, 7.11], [2.75, 1.38, 4.09], [8.3, 2.96, 9.31], [11.73, 9.85, 1.4], [5.6, 11.89, 12.36], [8.02, 9.04, 0.21], [12.3, 11.91, 7.93], [11.81, 0.75, 0.94], [6.45, 4.18, 8.78], [2.34, 11.45, 1.2], [4.23, 8.52, 10.57], [8.89, 0.03, 11.23]]}}, "density": {"method": "It's an input.", "g_per_cm3": 2.29}, "pressure": {"method": "The static pressure at that density, in r²SCAN+rVV10 by our DFT code.", "known_error": "It was within 1.5 GPa of VASP's in 19 films. It depends on the quench, and isn't a prediction of a deposited film's stress.", "gpa": 4.4}, "thermal_conductivity": {"method": "Calculated by the harmonic theory of Allen and Feldman, in r²SCAN+rVV10 without spin, by our plane-wave PAW DFT code. That relaxed the cell's atoms again at its volume, to 0.003 eV/Å, and found its force constants by perturbation theory, at 500 eV and the k-point (¼, ¼, ¼). They were interpolated to 4×4×4 wavevectors. The long-ranged forces of the Born charges are left out in this cell, where the filled and empty levels at that k-point, which may be a defect's, lie within 0.5 eV, and the levels there are smeared by 0.05 eV. A mode's diffusivity sums its couplings to the others by the heat flux, and we gave that sum's delta function a Gaussian's standard deviation of 1.1 meV, which is four spacings of the lower half of the modes. The modes have Bose–Einstein statistics, and the structure is frozen at every temperature. Anharmonicity, the long free paths of sound waves, any electrons' heat and a film's interfaces are left out.", "known_error": "It failed its check, and can read far too low. For 17 films of silicon nitride, silicon and carbon at room temperature, it gave a median 0.7 of the measured value, and 0.4 to 1.0 for eight in ten. It told them apart no better than one constant does. Hydrogenated silicon came out at a third of the measured value, and a bulk diamond-like carbon at under a tenth. Three carbon films read 0.8 to 1.5 at room temperature, and 0.4 to 0.9 at 100 K.", "cautions": ["Some of these results are doubtful; see the notes after them."], "at_300_k_w_per_m_k": 0.643, "along_x_y_and_z_at_300_k_w_per_m_k": [0.614, 0.593, 0.722], "by_temperature_w_per_m_k": {"100 K": 0.393, "150 K": 0.507, "200 K": 0.575, "250 K": 0.616, "300 K": 0.643, "400 K": 0.673, "500 K": 0.689, "600 K": 0.698}, "notes_on_the_results": {"cautions": ["In this cell, some interpolated modes away from Γ are imaginary, and are left out.", "In this cell, halving or doubling the Gaussian changes the value at 300 K by 12%.", "In this cell, halving or doubling the Gaussian changes the value at 100 K by 20%."]}}, "run_times": ["r²SCAN+rVV10 relaxation, perturbation theory and Allen–Feldman sums in our DFT code (116 atoms): 1,495 s on 16 vCPUs (AMD EPYC)."]}